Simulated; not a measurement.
{"film": "amorphous InGaZnO₄", "defect": "an oxygen vacancy", "method": "Plane-wave PAW DFT in VASP 6.6.1, with the potentials In_d, Ga_d_GW, Zn, O and H, at 450 eV, in a periodic amorphous cell of about 72 metal atoms, made self-consistent at the one k-point (¼, ¼, ¼). Each run begins with a rough one in PBEsol, which in a charged cell gives a BRMIX warning, as it starts from neutral atoms. Every run is a single point at a structure that r²SCAN relaxed in our DFT code, in a cell that a learned potential had quenched. A defect's structure is a minimum from a search about one site. It needn't be the lowest there, nor its charge the stable one. The cell has one defect for about 100 O, and a uniform background cancels any charge. Its O are matched to the perfect film's by the least movement, which also names any vacant site, and a distance from the defect is from the nearest of that site and its H. r²SCAN and LAK are meta-GGAs, and HSE06 is a screened hybrid. A quadrupole coupling, as NMR sees it, is C_Q = eQV_zz/h, where V_zz is the largest principal value in size of the electric field gradient at the nucleus, with the atoms at rest and no spin. η is that tensor's asymmetry, from 0 to 1, and near 1 the sign of C_Q means little. Q is 2.85783 for ²H, −25.58 for ¹⁷O, 772 for ¹¹⁵In, 107 for ⁷¹Ga and 122 for ⁶⁷Zn, in mb (Pyykkö, Mol. Phys. 116, 1328, 2018), the last good to 8%. The cores are frozen, so their polarisation is left out. The atoms described are any H, any hydroxyl's O, the nearest metal to any H on metal and, where electrons are trapped, the nearby metal or pair of metals whose spheres gain most s electrons in r²SCAN. Beside an H, those must also match the metals that hold the electrons in our DFT code. If that leaves no O or no metal, the most changed one is added, which is that within 4 Å whose 1s level the defect moves most, up or down. In, Ga and Zn count as bonded to O within 2.65, 2.35 and 2.5 Å, and to H within 2.45, 2.2 and 2.25, and H to O within 1.3.", "film's_making": "The film is modelled by 8 cubic, periodic and stoichiometric cells of 168 atoms, with no surface and no hydrogen of their own. A learned potential cooled each from a melt, at 10 K/ps from 1,900 to 700 K, at no pressure. r²SCAN relaxed the cells to zero pressure, though a cube keeps a shear stress of about 1 GPa, and aged them: it put a vacancy (neutral, and +2) or a proton at each O, or a hydride beside each metal atom, relaxed, undid that and relaxed again, and kept any form that was over 0.04 eV lower with no O–O or metal–metal bond. A wider search can still find lower ones. A sputtered or ALD film isn't made so, and its structure may differ.", "known_errors": "Against PySCF's r²SCAN with all electrons in 11 small molecules, the gradients at In, Ga and Zn were on average 10 to 12% too small with the usual potentials, and 2 to 4% with semicore ones, which free the next s and p shells. With either they were about 4% too small at O, and 3% too large at H. In four cells of amorphous InGaZnO₄, semicore potentials raised In's by 10%, Ga's by 9% and Zn's by 4%. No value here is corrected for that. In five defects' cells with the usual potentials, a cutoff of 600 eV or four k-points moved an element's in r²SCAN by under 1% on average. No larger cell was tried, and no second code has repeated a film.", "lab_check": "Against seven measured couplings of Zn, Ga and O in crystalline oxides and hydroxides, r²SCAN's median miss was 20%, which misses our bar of 15%, LAK's 20% and HSE06's 18%. r²SCAN's were 20 to 26% too small at three Ga, 43% at the one Zn, and up to 17% too large at three O. With semicore potentials, which we tried afterwards, its median miss was 18%. We found none at In or H, or in a film.", "series": "Quadrupole couplings: oxygen vacancies in amorphous InGaZnO₄", "cell": {"name": "cell 2, site 89", "atoms_with_no_defect": "In24 Ga24 Zn24 O96", "side_Å": 12.93, "film's_density_g/cm³": 5.84}, "charge": "+2", "metals_about_the_vacant_site_in_the_perfect_film": "Ga2Zn", "atoms_within_4_Å_of_the_defect_or_described_below,_by_their_numbers_in_this_cell,_xyz_in_Å": "the vacant site: 0.00 0.00 0.00; Zn 62: 1.54 -0.52 -0.04; O 146: 0.94 1.43 0.64; O 84: 0.32 -2.00 -0.65; Ga 26: 0.08 2.07 -0.89; Ga 40: -1.66 -1.43 -0.61; O 127: -1.49 2.01 0.09; Ga 37: -0.61 1.78 1.75; O 86: -1.42 -0.51 -2.16; O 101: 0.78 1.13 -2.27; O 109: -0.90 0.19 2.58; O 117: 1.47 -1.71 1.69; O 122: -1.69 -2.44 0.87; Ga 35: 0.10 -2.94 1.14; O 145: 3.19 0.17 -0.54; Ga 31: 0.11 -0.31 -3.27; In 23: 0.92 -0.51 3.33; O 102: -3.49 -0.79 -0.53; Zn 64: 2.51 2.37 1.55; O 78: 1.96 1.30 3.15; Zn 52: 0.86 -3.30 -2.08", "nuclei": [{"nucleus": "¹⁷O of atom 127", "is": "the most changed O within 4 Å", "neighbours_(and_how_many_O_each_metal_has)": "Ga at 1.85 Å (4 O), Ga at 1.89 Å (4 O), In at 2.15 Å (6 O)", "from_the_defect_Å": 2.51, "in_the_perfect_film": "Ga at 1.89 Å (4 O), Ga at 1.90 Å (5 O), In at 2.08 Å (6 O)", "moved_from_there_Å": 0.11, "in_the_perfect_film_in_r²SCAN": {"C_Q_MHz": 5.17, "η": 0.33}, "C_Q_MHz": {"r²SCAN": 4.37, "LAK": 4.03, "HSE06": 4.61}, "η": {"r²SCAN": 0.45, "LAK": 0.51, "HSE06": 0.4}}, {"nucleus": "⁷¹Ga of atom 40", "is": "the most changed metal within 4 Å", "neighbours": "O at 1.79, 1.82, 1.94 and 2.06 Å; nearest metal Ga at 2.90 Å", "from_the_defect_Å": 2.28, "in_the_perfect_film": "O at 1.82, 1.84, 1.84 and 1.87 Å; nearest metal Ga at 3.08 Å", "moved_from_there_Å": 0.55, "in_the_perfect_film_in_r²SCAN": {"C_Q_MHz": 25.8, "η": 0.17}, "C_Q_MHz": {"r²SCAN": 56.1, "LAK": 56.2, "HSE06": 58.4}, "η": {"r²SCAN": 0.74, "LAK": 0.74, "HSE06": 0.75}}], "other_atoms_within_4_Å": {"columns": "the atom (and its neighbours), its distance from the defect in Å, C_Q in MHz in the perfect film in r²SCAN, the same here in r²SCAN, LAK and HSE06, and η here in r²SCAN", "rows": ["Zn 62 (4 O) 1.63 33.4 -29.8 -30.1 -31.4 0.33", "O 146 (Ga2Zn2, was Ga3Zn) 1.83 -2.86 -1.02 -0.92 -1.09 0.88", "O 84 (Ga2Zn2, was InGaZn2) 2.13 3.68 -2.57 -2.55 -2.54 0.93", "Ga 26 (4 O, was 5 O) 2.26 28.3 24.5 24.4 25.3 0.79", "Ga 37 (4 O) 2.57 28.4 26.0 26.1 26.8 0.21", "O 86 (InGa2) 2.63 4.93 4.70 4.26 4.97 0.70", "O 101 (Ga3) 2.65 4.02 4.62 4.30 4.84 0.16", "O 109 (In2Ga) 2.74 5.23 3.95 3.61 4.18 0.63", "O 117 (In2GaZn) 2.82 2.47 1.27 1.24 1.31 0.63", "O 122 (Ga2Zn) 3.09 4.74 -4.05 -3.73 -4.21 0.90", "Ga 35 (5 O) 3.15 23.1 -17.3 -17.3 -18.0 0.71", "O 145 (InZn2, was InZn3) 3.24 -2.59 4.54 4.20 4.74 0.56", "Ga 31 (5 O, was 4 O) 3.28 11.3 -11.9 -11.9 -12.2 0.79", "In 23 (5 O) 3.49 -164 147 145 155 0.73", "O 102 (In2Ga2, was InGa2) 3.62 5.19 4.69 4.46 4.83 0.51", "Zn 64 (5 O, was 6 O) 3.79 3.0 17.8 18.3 -18.0 0.97", "O 78 (In2Zn2) 3.93 2.96 3.30 3.20 3.39 0.19", "Zn 52 (4 O) 3.99 40.2 23.1 23.6 23.3 0.38"]}, "run_times": ["r²SCAN ground state, with core levels and field gradients, in VASP, 2 runs (167 to 168 atoms): 729 to 1,333 s each on 16 vCPUs (AMD EPYC).", "LAK ground state, with core levels and field gradients, in VASP (167 atoms): 1,035 s on 16 vCPUs (Intel Xeon).", "HSE06 ground state, with core levels and field gradients, in VASP (167 atoms): 2,501 s on 16 vCPUs (AMD EPYC)."]}